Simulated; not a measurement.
{"formula": "Sr(NO3)2", "space_group": "Pa-3", "property": "the elastic constants, and the bulk, shear and Young's moduli, in HSE06+D3", "method": {"name": "small strains in HSE06, starting from the crystal as relaxed in HSE06+D3", "program": "dft", "run_in": "HSE06+D3", "as_run": ["The DFT code strained the relaxed crystal in HSE06+D3. Its stresses are corrected for a coarse k-mesh by runs of r²SCAN+rVV10."], "in_general": "The crystal is relaxed in HSE06, with D3 dispersion if its ground state is in HSE06+D3 or has layers, chains or molecules, and strained slightly along each independent direction, in its magnetic order. Each cell's atoms are relaxed on a coarse k-mesh, and r²SCAN's change of stress on a fine one corrects for that, except in magnetic, correlated or nearly gapless insulators. The moduli are Hill's means at 0 K. The DFT code relaxes the crystal and each strained cell's atoms, and gives the stresses. Our own scripts combine them and fit the constants."}, "notes": ["The DFT code strained the relaxed crystal in HSE06+D3. Its stresses are corrected for a coarse k-mesh by runs of r²SCAN+rVV10."], "values": {"bulk_modulus_in_HSE06+D3_in_GPa": 36, "shear_modulus_in_HSE06+D3_in_GPa": 13, "Young's_modulus_in_HSE06+D3_in_GPa": 35}, "structure": {"cell": {"a": 7.743}, "sites": [["Sr", "4a", 0, 0, 0], ["N", "8c", 0.3437, 0.3437, 0.3437], ["O", "24d", 0.0259, 0.7272, 0.784]], "relaxed_in": "HSE06+D3", "starting_structure": "a measured one from the Crystallography Open Database"}, "notes_on_the_results": {"notes": ["Elastic constants in GPa (atoms relaxed under strains of about 1%): C₁₁ = 47.1, C₁₂ = 31.1, C₄₄ = 18.4.", "A polycrystal, by Hill's mean: bulk modulus 36.5 GPa, shear modulus 13.1 GPa, Young's modulus 35.2 GPa, Poisson's ratio 0.34.", "Held at the hybrid's lattice and not its own, and with its atoms relaxed, r²SCAN+rVV10 gives a bulk modulus of 37.4 GPa and a shear modulus of 14.5 GPa."]}, "run_times": {"this_calculation": ["r²SCAN+rVV10 relaxation in a fixed cell for the elastic constants, 3 runs (36 atoms, 54 k-points): from 30 s (6 steps) to 99 s (7 steps) on 16 vCPUs (AMD EPYC), summing to 3.4 min.", "HSE06+D3 relaxation in a fixed cell for the elastic constants, 2 runs (36 atoms, 2×2×2 k-mesh): 4.6 min (5 steps) and 5.9 min (6 steps) on 16 vCPUs (AMD EPYC).", "r²SCAN+rVV10 single point for the elastic constants, 2 runs (36 atoms, 2×2×2 k-mesh): 12 to 13 s each on 4 vCPUs (AMD EPYC).", "r²SCAN+rVV10 single point for the elastic constants, 2 runs (36 atoms, 54 k-points): 10 s each on 16 vCPUs (AMD EPYC).", "Together these used 3.8 vCPU-hours."]}}